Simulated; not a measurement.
{"formula": "Co3OF5", "space_group": "Amm2", "property": "magnetic ground state among collinear orders", "method": {"name": "r²SCAN+U (U = 2.3 eV on Co)", "program": "dft", "known_error": "On oxides and halides with a U in our tests, it told rightly whether a magnet has a net moment or is an antiferromagnet in 158 of 184, missed measured ordered moments by 0.3 μB on average, and gave an order to 10 of 11 that really have none. Its competing phases and elements may have used any of our builds. Put on one zero, their energies agreed within 0.13 meV per atom in nine of ten, but about one magnetic run in fifty ended in another state."}, "notes": ["The moments are spins alone, and a site's is that within a sphere whose radius is about 0.4 of its atom's shortest bond.", "A label such as Co1 counts that element's sites, in the structure's order.", "In our tests on five chlorides and bromides, the gap in r²SCAN with a U was up to 1.5 eV too narrow. We have tested no fluoride, whose gap may be several eV too narrow."], "caution": "Some of these results are doubtful; see the notes after them.", "values": {"magnetic_order": "ferrimagnetic", "kind_of_order_is_decided_in_this_method": false, "net_moment_μB_per_formula_unit": 1.0, "magnetisation_T": 0.11, "site_moments_μB": {"Co1": 2.61, "Co2": -2.5, "Co3": -2.55, "Co4": 2.8, "O": 0.34, "F4": 0.07, "F5": 0.05}, "list_of_orders": [{"order": "the ground state's order (spins opposed in none of the Co2–Co3 pairs at 3.12 Å, none of the Co1–Co4 pairs at 3.18 Å, all of the Co2–Co4 pairs at 3.37 Å, all of the Co3–Co4 pairs at 3.69 Å, all of the Co1–Co3 pairs at 3.73 Å, all of the Co3–Co4 pairs at 3.75 Å and all of the Co2–Co4 pairs at 3.81 Å)", "energy_meV_per_magnetic_atom": -61}, {"order": "spins opposed in none of the Co2–Co3 pairs at 3.12 Å, half of the Co1–Co4 pairs at 3.18 Å, all of the Co2–Co4 pairs at 3.37 Å, all of the Co3–Co4 pairs at 3.69 Å, half of the Co1–Co3 pairs at 3.73 Å, all of the Co3–Co4 pairs at 3.75 Å and all of the Co2–Co4 pairs at 3.81 Å", "energy_meV_per_magnetic_atom": -60}, {"order": "spins opposed in none of the Co2–Co3 pairs at 3.12 Å, all of the Co1–Co4 pairs at 3.18 Å, all of the Co2–Co4 pairs at 3.37 Å, all of the Co3–Co4 pairs at 3.69 Å, none of the Co1–Co3 pairs at 3.73 Å, all of the Co3–Co4 pairs at 3.75 Å and all of the Co2–Co4 pairs at 3.81 Å", "energy_meV_per_magnetic_atom": -57}, {"order": "spins opposed in all of the Co2–Co3 pairs at 3.12 Å, none of the Co1–Co4 pairs at 3.18 Å, none of the Co2–Co4 pairs at 3.37 Å, all of the Co3–Co4 pairs at 3.69 Å, all of the Co1–Co3 pairs at 3.73 Å, all of the Co3–Co4 pairs at 3.75 Å and none of the Co2–Co4 pairs at 3.81 Å", "energy_meV_per_magnetic_atom": -29}, {"order": "parallel spins", "energy_meV_per_magnetic_atom": 0}]}, "structure": {"cell": {"a": 9.428, "b": 6.697, "c": 6.422}, "sites": [["Co", "2a", 0, 0, 0], ["Co", "2b", 0.5, 0, 0.4996], ["Co", "4c", 0.1738, 0, 0.5], ["Co", "4c", 0.334, 0, 0.0365], ["O", "4c", 0.3357, 0, 0.3071], ["F", "2a", 0, 0, 0.3066], ["F", "2a", 0, 0, 0.6928], ["F", "4c", 0.3366, 0, 0.7232], ["F", "4e", 0.5, 0.1937, 0.0072], ["F", "8f", 0.1698, 0.1949, 0.0038]], "relaxed_in": "r²SCAN+U (U = 2.3 eV on Co)", "starting_structure": "a calculated one from the Materials Project"}, "ground_state": {"method": "r²SCAN+U", "program": "dft", "energy_above_hull_meV_per_atom": 44}, "notes_on_the_results": {"notes": ["By their coarse meshes of k-points, the list's energies can be several meV off.", "Spins are parallel out to 3.28 Å, and opposed in all of the Co3–Co4 pairs at 3.34 Å and in all of the Co2–Co4 pairs at 3.36 Å.", "This is the lowest state found from 38 collinear starts. The list's distances and energies, per Co, are from rougher runs with fewer k-points, on the structure relaxed from parallel spins. With the two compared states relaxed and with the full k-points, this state lies 70 meV per Co below parallel spins. The list leaves out further states, from −54 up.", "The electrons with a U may settle in several states, and this is the lowest that a search found in this cell."]}}